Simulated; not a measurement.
{"formula": "La6Ni3Sn14", "space_group": "Pmm2", "property": "Mössbauer parameters", "of": {"nucleus": "119Sn"}, "method": {"name": "r²SCAN", "program": "dft", "known_error": "In our tests its isomer shifts missed 27 measured ones by 0.12 mm/s on average, and its splittings were typically a quarter off, and too large for tin(II)."}, "notes": ["The parameters are for atoms at rest. Velocities are for the γ ray of 23.87 keV. The splitting has the sign of eQVzz, for the excited level's tabulated quadrupole moment Q of −132 mb (Stone, IAEA, INDC(NDS)-0833, 2021). A site's number counts its element's sites in the structure's order.", "The isomer shift is against CaSnO₃ or SnO₂, from the density at the nucleus by a straight line that is fitted to the measured shifts of 27 sites. How well it ranks similar crystals hasn't been tested.", "Spin–orbit coupling is left out, which can move the gradients at and beside Sn. In our tests it moved some heavy elements' by next to nothing, and Bi's in Bi₂Se₃ by over half.", "Where the asymmetry is near 1, the signs and Vzz's axis say little."], "structure": {"cell": {"a": 4.592, "b": 4.64, "c": 27.792}, "sites": [["La", "1a", 0, 0, 0], ["La", "1a", 0, 0, 0.3689], ["La", "1b", 0, 0.5, 0.6843], ["La", "1c", 0.5, 0, 0.4998], ["La", "1c", 0.5, 0, 0.8689], ["La", "1d", 0.5, 0.5, 0.1826], ["Ni", "1b", 0, 0.5, 0.5563], ["Ni", "1b", 0, 0.5, 0.8126], ["Ni", "1d", 0.5, 0.5, 0.0564], ["Sn", "1a", 0, 0, 0.1895], ["Sn", "1a", 0, 0, 0.5944], ["Sn", "1a", 0, 0, 0.7743], ["Sn", "1b", 0, 0.5, 0.0946], ["Sn", "1b", 0, 0.5, 0.2777], ["Sn", "1b", 0, 0.5, 0.4656], ["Sn", "1b", 0, 0.5, 0.9029], ["Sn", "1c", 0.5, 0, 0.0945], ["Sn", "1c", 0.5, 0, 0.2769], ["Sn", "1c", 0.5, 0, 0.6841], ["Sn", "1d", 0.5, 0.5, 0.3994], ["Sn", "1d", 0.5, 0.5, 0.5945], ["Sn", "1d", 0.5, 0.5, 0.7741], ["Sn", "1d", 0.5, 0.5, 0.9662]], "relaxed_in": "r²SCAN", "starting_structure": "a guess, made by putting other elements into another crystal's structure, and relaxing or resizing it with learned potentials"}, "values": {"sites": {"Sn1": {"isomer_shift_mm_per_s": 2.54, "quadrupole_splitting_mm_per_s": -1.82, "Vzz_1e21_V_per_m2": 21.9, "asymmetry": 0.07, "Vzz_axis": "along c"}, "Sn2": {"isomer_shift_mm_per_s": 2.06, "quadrupole_splitting_mm_per_s": -1.5, "Vzz_1e21_V_per_m2": 18.0, "asymmetry": 0.06, "Vzz_axis": "along a"}, "Sn3": {"isomer_shift_mm_per_s": 2.06, "quadrupole_splitting_mm_per_s": -1.51, "Vzz_1e21_V_per_m2": 18.1, "asymmetry": 0.13, "Vzz_axis": "along a"}, "Sn4": {"isomer_shift_mm_per_s": 2.05, "quadrupole_splitting_mm_per_s": -1.81, "Vzz_1e21_V_per_m2": 21.8, "asymmetry": 0.03, "Vzz_axis": "along b"}, "Sn5": {"isomer_shift_mm_per_s": 2.37, "quadrupole_splitting_mm_per_s": 1.03, "Vzz_1e21_V_per_m2": -12.4, "asymmetry": 0.18, "Vzz_axis": "along c"}, "Sn6": {"isomer_shift_mm_per_s": 1.88, "quadrupole_splitting_mm_per_s": 0.88, "Vzz_1e21_V_per_m2": -9.32, "asymmetry": 0.95, "Vzz_axis": "along b"}, "Sn7": {"isomer_shift_mm_per_s": 1.88, "quadrupole_splitting_mm_per_s": -1.06, "Vzz_1e21_V_per_m2": 11.8, "asymmetry": 0.74, "Vzz_axis": "along a"}, "Sn8": {"isomer_shift_mm_per_s": 2.04, "quadrupole_splitting_mm_per_s": -1.57, "Vzz_1e21_V_per_m2": 18.8, "asymmetry": 0.19, "Vzz_axis": "along a"}, "Sn9": {"isomer_shift_mm_per_s": 2.36, "quadrupole_splitting_mm_per_s": 0.97, "Vzz_1e21_V_per_m2": -11.7, "asymmetry": 0.04, "Vzz_axis": "along c"}, "Sn10": {"isomer_shift_mm_per_s": 2.48, "quadrupole_splitting_mm_per_s": -1.68, "Vzz_1e21_V_per_m2": 20.3, "asymmetry": 0.06, "Vzz_axis": "along c"}, "Sn11": {"isomer_shift_mm_per_s": 2.19, "quadrupole_splitting_mm_per_s": 1.48, "Vzz_1e21_V_per_m2": -17.8, "asymmetry": 0.15, "Vzz_axis": "along b"}, "Sn12": {"isomer_shift_mm_per_s": 2.06, "quadrupole_splitting_mm_per_s": -1.75, "Vzz_1e21_V_per_m2": 21.1, "asymmetry": 0.04, "Vzz_axis": "along b"}, "Sn13": {"isomer_shift_mm_per_s": 2.07, "quadrupole_splitting_mm_per_s": -1.76, "Vzz_1e21_V_per_m2": 21.2, "asymmetry": 0.0, "Vzz_axis": "along b"}, "Sn14": {"isomer_shift_mm_per_s": 1.88, "quadrupole_splitting_mm_per_s": -1.07, "Vzz_1e21_V_per_m2": 11.7, "asymmetry": 0.8, "Vzz_axis": "along a"}}, "mean_isomer_shift_mm_per_s": 2.14}, "ground_state": {"method": "r²SCAN", "program": "dft", "energy_above_hull_meV_per_atom": 6, "magnetic_order": "none"}, "notes_on_the_results": {"notes": ["By Löwdin's projections, Sn1's valence shell holds 1.51 s and 2.40 p electrons, of which the p orbital along the axis of Vzz holds 0.65 electrons, and the two across it 0.88 each on average; Sn13's valence shell holds 1.45 s and 2.73 p electrons, of which the p orbital along the axis of Vzz holds 0.77 electrons, and the two across it 0.98 each on average; Sn4's valence shell holds 1.44 s and 2.74 p electrons, of which the p orbital along the axis of Vzz holds 0.77 electrons, and the two across it 0.98 each on average. These counts move charge from anions to cations, so they compare only between sites with like neighbours, and to about 0.03 electron. In our tests such counts followed large changes of a gradient, but not always those of about 10%. In a few test crystals an s electron was worth about +3.6 mm/s of shift, and a p electron −0.4."]}, "run_times": {"this_property": ["r²SCAN single point with electric field gradients, 2 runs (23 atoms): 2.0 min (144 k-points) and 2.1 min (336 k-points) on 16 vCPUs (Intel Xeon).", "r²SCAN single point (23 atoms, 144 k-points): 72 s on 16 vCPUs (AMD EPYC).", "Together these used 85 vCPU-minutes."]}}